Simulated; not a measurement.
{"formula": "La2Pt15Au2", "space_group": "R-3m", "property": "relaxed structure and formation energy", "method": {"name": "r²SCAN", "program": "our DFT code", "known_error": "On alloys and other crystals with few anions or none in our tests, it missed measured formation enthalpies by 0.05 eV per atom and volumes by 1.5% on average. Its competing phases and elements may have used any of our builds. Put on one zero, their energies agreed within 0.13 meV per atom in nine of ten, but about one magnetic run in fifty ended in another state."}, "notes": ["A learned potential took the relaxation's first steps, and DFT finished it. No distortion of lower symmetry was looked for, except any that an order of spins or orbitals brings, so the crystal may be unstable against one.", "The values with spin–orbit coupling rest on a further run, with no atom moved. All the others leave it out. In our tests on six compounds, our DFT code and VASP differed by 0.01 eV per atom on average in the coupling's effect on the formation energy.", "The hull is built from a list of measured and predicted phases of these elements, in the same method. Most of those were relaxed by a learned potential and then loosely by DFT, which in a few left the potential's cell as it was.", "In our tests the cohesive energies of 22 transition metals missed by 0.4 eV per atom on average, and a compound carries its elements' errors in proportion.", "The states at the Fermi level are averaged over about 0.1 eV.", "A label such as Pt1 counts that element's sites, in the structure's order.", "The formation energy is relative to double hcp La, fcc Pt and fcc Au.", "Our list of phases has no other structure of this formula, so none was compared."], "values": {"formation_energy_eV_per_atom": -0.489, "energy_above_hull_meV_per_atom": 35, "cohesive_energy_eV_per_atom": 5.75, "band_gap_eV": 0.0, "states_at_fermi_level_per_eV_per_atom": 0.71, "unenhanced_sommerfeld_coefficient_mJ_per_K2_per_mol_of_atoms": 1.68, "density_g_per_cm3": 17.78, "volume_Å3_per_atom": 17.68, "magnetic_order": "none", "formation_energy_with_spin_orbit_eV_per_atom": -0.47, "band_gap_with_spin_orbit_eV": 0.0, "states_at_fermi_level_with_spin_orbit_per_eV_per_atom": 0.73, "dimensions_of_bonding": 3, "is_polar": false, "nearest_neighbours_Å": {"Pt–Pt": 2.66, "Au–Au": 2.75, "La–Au": 3.19}, "neighbours": {"La": "1 Au at 3.19 Å and 18 Pt at 3.22 to 3.58 Å", "Pt1": "8 Pt (4 at 2.66 and 4 at 2.72 Å), 2 Au at 2.83 Å and 2 La at 3.58 Å [icosahedron]", "Pt2": "8 Pt at 2.66 to 2.93 Å, 2 La at 3.22 Å and 2 Au at 3.23 Å", "Pt3": "8 Pt at 2.67 to 2.76 Å, 1 Au at 2.90 Å and 3 La (1 at 3.31, 1 at 3.45 and 1 at 3.53 Å) [icosahedron]", "Au": "1 Au at 2.75 Å, 12 Pt (3 at 2.83, 3 at 2.90 and 6 at 3.23 Å) and 1 La at 3.19 Å"}, "lowest_mixture_of_other_formulas": [{"formula": "LaPt5", "space_group": "P6/mmm", "share_of_atoms": 0.632, "formation_energy_eV_per_atom": -0.83, "structure_is_from": "the Materials Project"}, {"formula": "Pt", "share_of_atoms": 0.263}, {"formula": "Au", "share_of_atoms": 0.105}], "energy_above_that_mixture_meV_per_atom": 35}, "structure": {"cell": {"a": 9.354, "c": 13.302}, "sites": [["La", "6c", 0, 0, 0.3431], ["Pt", "9d", 0.5, 0, 0.5], ["Pt", "18f", 0.3129, 0, 0], ["Pt", "18h", 0.1643, 0.8357, 0.4915], ["Au", "6c", 0, 0, 0.1035]], "relaxed_in": "r²SCAN", "before_relaxation": {"source": "a calculated one from the Alexandria database", "space_group": "R-3m", "cell": {"a": 9.41, "c": 13.431}, "sites": [["La", "6c", 0, 0, 0.343], ["Pt", "9d", 0.5, 0, 0.5], ["Pt", "18f", 0.3129, 0, 0], ["Pt", "18h", 0.1641, 0.8359, 0.491], ["Au", "6c", 0, 0, 0.1032]]}}, "notes_on_the_results": {"notes": ["No lower state came from starting with parallel or opposed spins."]}, "run_times": {"relaxation_and_ground_state": ["The learned potential PET-MAD, first guess at the structure, which DFT may not use (19 atoms): 15 s on 4 vCPUs (AMD EPYC).", "Our DFT code, r²SCAN single point, 3 runs (19 atoms): from 16 s (108 k-points, light settings) to 30 s (32 k-points, spin-polarised) on 4 vCPUs (Intel Xeon), summing to 66 s.", "Our DFT code, r²SCAN single point, 9 runs: from 8 s (19 atoms, 108 k-points, spin-polarised, light settings) to 1.8 min (38 atoms, 4×4×4 k-mesh, spin-polarised, light settings) on 16 vCPUs (Intel Xeon), summing to 4.8 min.", "Our DFT code, r²SCAN relaxation (19 atoms, 112 k-points, 5 steps): 20 s on 16 vCPUs (Intel Xeon).", "Our DFT code, r²SCAN single point with band energies (19 atoms, 175 k-points, bands at 92 k-points): 43 s on 16 vCPUs (Intel Xeon).", "Our DFT code, r²SCAN single point with density of states (19 atoms, 54 k-points, 432-point k-mesh for the density of states): 18 s on 16 vCPUs (Intel Xeon).", "Our DFT code, r²SCAN+SOC single point with density of states (19 atoms, 54 k-points, 432-point k-mesh for the density of states): 84 s on 16 vCPUs (Intel Xeon).", "Together these used 2.1 vCPU-hours."]}}